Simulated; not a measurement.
{"formula": "Cs2US2Cl2", "space_group": "I4/mmm", "property": "orbital make-up of the electronic states", "method": {"name": "r²SCAN+rVV10, with Löwdin's projections of the states", "program": "our DFT code", "known_error": "In our tests on 61 crystals, our DFT code and VASP agreed within 0.05 eV on a centre and 1 point on a share nine times in ten, but another choice of orbitals often changes a share by 10 to 60% of itself, and typically moves a centre by 0.1 eV, or by 0.3 for an early metal's d and 0.7 for a metal's p."}, "notes": ["Our DFT code projects the states on free atoms' orbitals, made orthogonal by Löwdin's method, and our own script averages over energy, so counts and shares are approximate.", "A shell's centre is the mean energy of the middle 80% of its filled states, over all its element's atoms, and its marks are the means around their 10% and 90% points. Its count includes its share of the bonds, so a formally empty shell has one too.", "Energies are from the valence-band top, and states are counted down to −12 eV, or −17 for Cs 5p, U 6d, S 3p and Cl 3p. A shell may have gaps between its marks, so its centre is a mean and needn't be a level. Weight in a distant band can pull a mark far out, and the centre too.", "In reality the 5f states of U are much changed by spin–orbit coupling and by correlation, which are left out, so their figures are only a rough guide.", "The shares of the highest filled and the lowest empty state are means over any states that are degenerate with them. Those within 0.3 eV can differ, since a flatter band nearby can outweigh that state.", "The rest of the states lies in shells that aren't named, such as most elements' outer s, or in no orbital, as between the atoms. Most metals' empty p shells aren't projected on, so their neighbours' counts and shares take in part of that weight.", "The empty d shell of Cs isn't projected on, so the other atoms' shares take in part of that weight.", "The d shell of U is wide enough to take in part of the neighbours' states, so its weight in the filled states can be too high.", "These states are calculated without spin–orbit coupling, which would split Cs 5p.", "The remaining notes are on the crystal's structure and ground state.", "A partly filled 5f shell has several states in r²SCAN, and a calculation can end in one that is up to 0.1 eV per atom above the lowest, with another gap and another ranking of the magnetic orders.", "The ground state's moments on uranium are the spins alone, without the orbital moments that spin–orbit coupling brings. The real moments on uranium, and their order, may be quite different, or they may vanish.", "r²SCAN puts the filled 5f levels of uranium too high and the empty ones too low, so the real gap may be much wider than r²SCAN's.", "r²SCAN+rVV10 can choose the wrong magnetic order, or give one to a crystal that really has none."], "values": {"filled_shells": {"Cs 5p": {"electrons_per_atom": 6.0, "centre_eV": -8.53, "lower_mark_eV": -8.6, "upper_mark_eV": -8.4}, "U 6d": {"electrons_per_atom": 2.3, "centre_eV": null, "lower_mark_eV": null, "upper_mark_eV": -2.2}, "U 5f": {"electrons_per_atom": 2.9, "centre_eV": -0.75, "lower_mark_eV": -2.8, "upper_mark_eV": 0.0}, "S 3p": {"electrons_per_atom": 4.6, "centre_eV": -2.4, "lower_mark_eV": -3.9, "upper_mark_eV": -1.6}, "Cl 3p": {"electrons_per_atom": 5.6, "centre_eV": -3.78, "lower_mark_eV": -4.5, "upper_mark_eV": -3.3}}, "shares_within_0.3_eV_of_the_valence_band_top_percent": {"U 5f": 92, "S 3p": 4, "Cl 3p": 3, "U 6d": 1, "the rest": 1}, "shares_within_0.3_eV_of_the_conduction_band_bottom_percent": {"U 5f": 85, "S 3p": 7, "U 6d": 3, "the rest": 4}, "shares_of_the_highest_filled_state_percent": {"U 5f": 88, "S 3p": 7, "Cl 3p": 3, "the rest": 1}, "shares_of_the_lowest_empty_state_percent": {"U 5f": 82, "S 3p": 6, "U 6d": 5, "Cl 3p": 1, "the rest": 6}}, "structure": {"cell": {"a": 5.291, "c": 17.426}, "sites": [["Cs", "4e", 0, 0, 0.358], ["U", "2a", 0, 0, 0], ["S", "4c", 0, 0.5, 0], ["Cl", "4e", 0, 0, 0.1588]], "relaxed_in": "r²SCAN+rVV10", "starting_structure": "a calculated one from the Alexandria database"}, "ground_state": {"method": "r²SCAN+rVV10", "program": "our DFT code", "energy_above_hull_meV_per_atom": null, "magnetic_order": "antiferromagnetic"}, "notes_on_the_results": {"notes": ["Part of U 6d lies far down, among the s bands, which pull its lower mark down to −13.2 eV, and can pull its centre too, which comes out at −5.13 eV, so neither is given as a value.", "The highest energy at which Cs 5p holds most of the states is −8.38 eV, and the next band begins 3.70 eV above that.", "The remaining notes are on the crystal's structure and ground state.", "The f electrons can settle in several states here, and a plain start needn't reach the lowest. So after a first relaxation and search of the magnetic orders, our DFT code searched for it, on coarse settings and with no symmetry imposed. The r²SCAN+rVV10 structure and order were then found again, starting from that search's orbitals, which may have less symmetry than the structure that is given. A lower state may still exist, as in a larger cell. The crystal isn't compared with competing phases, since their orbitals weren't searched in that way. The ground state wasn't run with spin–orbit coupling, since such a run can't be started from chosen orbitals here."]}, "run_times": {"this_property": ["Our DFT code, r²SCAN+rVV10 single point with density of states (14 atoms, 100 k-points, 8×8×8 k-mesh for the density of states, spin-polarised): 1.7 min on 16 vCPUs (Intel Xeon)."]}}